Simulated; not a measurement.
{"formula": "In2Te2S", "space_group": "Imm2", "property": "surface energy and band edges", "of": {"face": "(1 1 0)", "termination": "Te, with In at 0.84 Å beneath it as cut"}, "method": {"name": "r²SCAN+rVV10 on a slab, with HSE06 for the band edges that are marked so", "program": "dft", "known_error": "In our tests on ten faces, ionisation energies were on average 0.4 eV off in HSE06 and 0.8 in r²SCAN, and up to 1.1 and 1.7 too low (MgO), and seven faces' affinities 0.3 and 0.4 eV off on average, and up to 0.9 and 1.2; the surface energy is untested."}, "notes": ["The band edges are the crystal's own, and leave out the face's states in the gap.", "The cut breaks 5.0 In–Te (2.84 Å) bonds per nm², for the two new faces together.", "The slab is bare and stoichiometric. A learned potential (PET-OMat) chose its cut and starting positions, from which r²SCAN+rVV10 relaxed it, with its middle held. A reconstruction may have been missed.", "The remaining notes are on the crystal's structure and ground state.", "The gap in r²SCAN+rVV10 is typically 20 to 30% too narrow, by our tests.", "With spin–orbit coupling a gap in r²SCAN+rVV10 is usually too narrow, so it needn't be nearer the real one than the gap without."], "structure": {"cell": {"a": 4.362, "b": 12.73, "c": 5.889}, "sites": [["In", "4d", 0, 0.1507, 0], ["Te", "4d", 0, 0.3532, 0.1906], ["S", "2a", 0, 0, 0.2505]], "relaxed_in": "r²SCAN+rVV10", "starting_structure": "a calculated one, made by putting other elements into a structure from the Materials Project or the Crystallography Open Database and relaxing it with the learned potential PET-OMat", "slab": {"atoms": 30, "thickness_A": 24.8, "surface_cell": {"a": 5.89, "b": 7.34, "gamma": 113.6}}}, "values": {"surface_energy_J_per_m2": 0.45, "ionisation_energy_eV": 6.0, "electron_affinity_eV": 4.54, "ionisation_energy_hse06_eV": 6.22, "electron_affinity_hse06_eV": 4.4, "gap_at_face_eV": 1.32, "filled_surface_states_above_valence_top_eV": 0.14, "tensile_surface_stress_averaged_over_directions_N_per_m": 0.1, "outer_atoms_move_out_from_slab_middle_A": {"Te": 0.21}}, "ground_state": {"method": "r²SCAN+rVV10", "program": "dft", "energy_above_hull_meV_per_atom": 45, "magnetic_order": "none"}, "notes_on_the_results": {"notes": ["The values leave out spin–orbit coupling, which takes the crystal's gap from 1.46 to 1.28 eV, and can move both band edges."]}, "run_times": {"this_property": ["The learned potential PET-OMat, first guess at the structure, which DFT may not use (5 atoms): 10 s on 4 vCPUs (AMD EPYC).", "The learned potential PET-OMat, screening and relaxations of candidate slabs, 3 runs (at most 128 atoms): from 37 s (1 face) to 4.2 min (14 faces) on 16 vCPUs (AMD EPYC), summing to 5.4 min.", "r²SCAN+rVV10 relaxation in a fixed cell, 6 runs (cell with vacuum): from 19 s (20 atoms, 9 k-points, 5 steps) to 57 s (35 atoms, 9 k-points, 7 steps) on 16 vCPUs (AMD EPYC), summing to 2.9 min.", "r²SCAN+rVV10 single point, 5 runs (cell with vacuum): from 13 s (20 atoms, 16 k-points) to 26 s (35 atoms, 16 k-points) on 16 vCPUs (AMD EPYC), summing to 90 s.", "r²SCAN+rVV10 single point, 7 runs: from 10 s (5 atoms, 96 k-points) to 32 s (20 atoms, 20 k-points, cell with vacuum) on 4 vCPUs (AMD EPYC), summing to 2.2 min.", "r²SCAN+rVV10 single point with band energies, 3 runs (cell with vacuum): from 37 s (20 atoms, 20 k-points, bands at 33 k-points) to 75 s (35 atoms, 16 k-points, bands at 18 k-points) on 16 vCPUs (AMD EPYC), summing to 2.7 min.", "r²SCAN+rVV10 single point with band energies, 2 runs (5 atoms, bands at 1 k-point): 8 s (48 k-points) and 11 s (135 k-points) on 4 vCPUs (AMD EPYC).", "HSE06 single point with band energies (5 atoms, 135 k-points, bands at 6 k-points): 23 s on 16 vCPUs (AMD EPYC).", "HSE06 single point, 3 runs (9 k-points, cell with vacuum): from 24 s (15 atoms) to 85 s (25 atoms) on 16 vCPUs (AMD EPYC), summing to 2.5 min.", "Together these used 4.3 vCPU-hours.", "These runs were for 3 cuts of its faces together."]}}